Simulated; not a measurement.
{"formula": "Bi6Cu3S10I", "space_group": "Pnma", "property": "an insulator's optical gap, which is its quasiparticle gap less the exciton's binding", "method": {"name": "G₀W₀ with the Wannier–Mott model, starting from the crystal as relaxed in r²SCAN", "program": "dft", "as_run": ["Optical gap by G₀W₀, with the Wannier–Mott model in place of the Bethe–Salpeter equation, in the DFT code, from r²SCAN's states on its structure from r²SCAN. Spin–orbit coupling, phonons and the ions' screening are left out."], "by_quantity": ["optical gap: G₀W₀ and the Wannier–Mott model, for the lowest exciton, which may be dark or indirect; with the binding by the Wannier–Mott model"], "in_general": "The lowest singlet exciton's binding energy is taken off G₀W₀'s gap from r²SCAN. Spin–orbit coupling, phonons and the ions' screening are left out. The result missed 45 measured optical gaps above 3 eV by 0.4 eV on average, against HSE06's 0.8. It averaged 0.3 eV too low above 5 eV. Those tests extrapolated the basis, where this calculation takes the DFT code's correction for it, and their errors needn't hold where compact d or f levels form a band edge. The DFT code calculates the quasiparticle levels and solves the equation. Our own scripts extrapolate both in k-points, apply the DFT code's correction for the incomplete basis, subtract the binding from the gap, and solve the Wannier–Mott model for an exciton that is too wide.", "caveats": ["No parameter was fitted to measurement, but r²SCAN is G₀W₀'s usual start here because it came nearest to measured gaps in tests, which may have included this crystal."]}, "notes": ["Optical gap by G₀W₀, with the Wannier–Mott model in place of the Bethe–Salpeter equation, in the DFT code, from r²SCAN's states on its structure from r²SCAN. Spin–orbit coupling, phonons and the ions' screening are left out."], "caution": "Some of these results are doubtful; see the notes after them.", "values": {"optical_gap_by_G₀W₀_and_the_Wannier–Mott_model_in_eV": "1.25 (with the binding by the Wannier–Mott model)", "energy_of_the_lowest_direct_exciton_by_G₀W₀_and_the_Wannier–Mott_model_in_eV": 1.25, "excess_of_the_least_direct_gap_over_the_band_gap_by_G₀W₀_before_the_exciton_in_eV": 0, "binding_energy_of_the_exciton_that_the_optical_gap_counts_in_eV": "0.03 (by the Wannier–Mott model)", "band_gap_by_G₀W₀_before_the_exciton_in_eV": 1.28, "is_found_to_have_a_dark_or_weak_lowest_exciton_with_no_bright_line_within_0.4_eV_(counted_as_no_if_its_brightness_isn't_calculated)": false}, "structure": {"cell": {"a": 17.615, "b": 4.001, "c": 27.487}, "sites": [["Bi", "4c", 0.0132, 0.25, 0.1483], ["Bi", "4c", 0.1341, 0.25, 0.7413], ["Bi", "4c", 0.2427, 0.25, 0.3441], ["Bi", "4c", 0.339, 0.25, 0.0744], ["Bi", "4c", 0.4013, 0.25, 0.507], ["Bi", "4c", 0.4547, 0.25, 0.9374], ["Cu", "4c", 0.0528, 0.25, 0.3124], ["Cu", "4c", 0.3178, 0.25, 0.6146], ["Cu", "4c", 0.3394, 0.25, 0.7505], ["S", "4c", 0.0311, 0.25, 0.9473], ["S", "4c", 0.0817, 0.25, 0.5121], ["S", "4c", 0.1341, 0.25, 0.0783], ["S", "4c", 0.1468, 0.25, 0.8365], ["S", "4c", 0.1955, 0.25, 0.6344], ["S", "4c", 0.2401, 0.25, 0.249], ["S", "4c", 0.3788, 0.25, 0.83], ["S", "4c", 0.4, 0.25, 0.6792], ["S", "4c", 0.4716, 0.25, 0.2516], ["S", "4c", 0.4775, 0.25, 0.1154], ["I", "4c", 0.2514, 0.25, 0.9545]], "relaxed_in": "r²SCAN", "starting_structure": "a measured one from the Crystallography Open Database"}, "notes_on_the_results": {"notes": ["Band gap by G₀W₀: 1.28 eV, direct, at Γ.", "The bands' curvature at r²SCAN's least direct gap suggests, by its mean over directions, an exciton with a radius of 23 Å, too wide for the equation's k-meshes, so the equation wasn't tried. The Wannier–Mott model stands in, with r²SCAN's masses and an electronic permittivity of 12.73 by perturbation theory. It gives a binding energy of 0.03 eV. The model is solved variationally, with a hydrogen-like orbit that has its own radius along each axis, since a mean over directions would bind this exciton too weakly. The exciton's brightness isn't calculated.", "Optical gap: 1.25 eV, with a numerical error of about 0.25 eV. That error's share from the basis isn't measured for this crystal, but is taken as 40% of G₀W₀'s correction for it, and at least 0.25 eV.", "The compact d levels of Cu converge very slowly with the basis in GW, so where they form a band edge, the gap rests on the DFT code's correction for that basis, and may be off by a few tenths of an eV. Spin–orbit coupling narrows r²SCAN's gap by 0.28 eV, which isn't included."], "on_the_method": {"caveats": ["The bands' curvature at r²SCAN's least direct gap suggests, by its mean over directions, an exciton with a radius of 23 Å, too wide for the equation's k-meshes, so the equation wasn't tried. The Wannier–Mott model stands in, with r²SCAN's masses and an electronic permittivity of 12.73 by perturbation theory. It gives a binding energy of 0.03 eV.", "The compact d levels of Cu converge very slowly with the basis in GW, so where they form a band edge, the gap rests on the DFT code's correction for that basis, and may be off by a few tenths of an eV."], "uncertainty_of_the_calculation": {"optical gap": "0.25 eV"}}}, "run_times": {"this_calculation": ["G₀W₀@r²SCAN quasiparticle energies with their ground state, 2 runs (80 atoms, 4,847 bands, 100 eV screening cutoff): 5.4 min (3 k-points) and 9.0 min (5 k-points) on 60 vCPUs (AMD EPYC).", "G₀W₀@r²SCAN quasiparticle energies without the basis correction, with their ground state (80 atoms, 5 k-points, 4,847 bands, 100 eV screening cutoff): 20 min on 60 vCPUs (Intel Xeon).", "G₀W₀@r²SCAN quasiparticle energies with the basis correction, with their ground state (80 atoms, 5 k-points, 2,786 bands, 100 eV screening cutoff): 3.2 min on 60 vCPUs (Intel Xeon).", "r²SCAN single point with band energies, 4 runs (80 atoms): from 53 s (14 k-points, bands at 2 k-points) to 2.2 min (24 k-points, bands at 53 k-points) on 16 vCPUs, summing to 5.2 min.", "r²SCAN DFPT permittivity and Born charges with their ground state (80 atoms, 48 k-points): 92 min on 32 vCPUs (AMD EPYC).", "r²SCAN+SOC single point with band energies, 2 runs (80 atoms, 10 k-points): 3.5 min (bands at 9 k-points) and 6.2 min (with a search for the band edges over many further k-points) on 16 vCPUs (AMD EPYC).", "Together these used 91 vCPU-hours."]}}